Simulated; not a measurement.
{"formula": "MgRuIr6", "space_group": "P4/mmm", "property": "Bader charges", "method": {"name": "r²SCAN, with Bader's analysis of the density", "program": "our DFT code", "known_error": "In our tests on over 100 crystals, our DFT code's and VASP's mean charges of an element differed by 0.01 e in the median, and by about 0.3 e at most, in perchlorates, where our DFT code's match a calculation with all the electrons."}, "notes": ["Sites are numbered by element in the order of the structure's list, and are given only where an element's atoms differ by 0.05 e or more.", "A Bader charge is not an oxidation state: in a salt it's usually smaller, and in an alloy it also counts how the atoms share the space.", "Our own script averages the atoms' charges, and gives any maximum of the density on a bond between two like atoms of a non-metal or metalloid to those atoms.", "Electrons between the atoms, as in an electride, count as an atom's unless the density has a maximum there.", "The values leave out spin–orbit coupling."], "values": {"mean_charges_e": {"Mg": 1.64, "Ru": 0.45, "Ir": -0.35}, "charges_of_unlike_sites_e": {"Ir1": -0.59, "Ir2": -0.13, "Ir3": -0.34}, "mean_basin_volumes_Å3": {"Mg": 4.6, "Ru": 12.2, "Ir": 16.2}}, "structure": {"cell": {"a": 3.838, "c": 7.729}, "sites": [["Mg", "1a", 0, 0, 0], ["Ru", "1b", 0, 0, 0.5], ["Ir", "1c", 0.5, 0.5, 0], ["Ir", "1d", 0.5, 0.5, 0.5], ["Ir", "4i", 0, 0.5, 0.2575]], "relaxed_in": "r²SCAN", "starting_structure": "a calculated one from the Alexandria database"}, "ground_state": {"method": "r²SCAN", "program": "our DFT code", "energy_above_hull_meV_per_atom": 27, "magnetic_order": "none"}, "run_times": {"this_property": ["Our DFT code, r²SCAN single point with Bader charges (8 atoms, 810 k-points): 31 s on 4 vCPUs (AMD EPYC)."]}}